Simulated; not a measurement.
{"formula": "Pd9Au2Sn", "space_group": "P4/mmm", "property": "Mössbauer parameters", "of": {"nucleus": "119Sn"}, "method": {"name": "r²SCAN", "program": "dft", "known_error": "In our tests its isomer shifts missed 27 measured ones by 0.12 mm/s on average, and its splittings were typically a quarter off, and too large for tin(II)."}, "notes": ["The parameters are for atoms at rest. Velocities are for the γ ray of 23.87 keV. The splitting has the sign of eQVzz, for the excited level's tabulated quadrupole moment Q of −132 mb (Stone, IAEA, INDC(NDS)-0833, 2021).", "The isomer shift is against CaSnO₃ or SnO₂, from the density at the nucleus by a straight line that is fitted to the measured shifts of 27 sites. How well it ranks similar crystals hasn't been tested.", "Spin–orbit coupling is left out, which can move the gradients at and beside Au and Sn. In our tests it moved some heavy elements' by next to nothing, and Bi's in Bi₂Se₃ by over half."], "values": {"sites": {"Sn": {"isomer_shift_mm_per_s": 1.48, "quadrupole_splitting_mm_per_s": 0.26, "Vzz_1e21_V_per_m2": -3.18, "asymmetry": 0, "Vzz_axis": "along c"}}}, "structure": {"cell": {"a": 4.01, "c": 11.696}, "sites": [["Pd", "1a", 0, 0, 0], ["Pd", "2e", 0, 0.5, 0.5], ["Pd", "2g", 0, 0, 0.333], ["Pd", "4i", 0, 0.5, 0.1652], ["Au", "2h", 0.5, 0.5, 0.334], ["Sn", "1c", 0.5, 0.5, 0]], "relaxed_in": "r²SCAN", "starting_structure": "a calculated one from the Alexandria database"}, "ground_state": {"method": "r²SCAN", "program": "dft", "energy_above_hull_meV_per_atom": 14, "magnetic_order": "none"}, "notes_on_the_results": {"notes": ["By Löwdin's projections, Sn's valence shell holds 1.34 s and 2.53 p electrons, of which the p orbital along the axis of Vzz holds 0.87 electrons, and the two across it 0.83 each on average. These counts move charge from anions to cations, so they compare only between sites with like neighbours, and to about 0.03 electron. In our tests an imbalance of under 0.2 electron followed the gradient poorly. In a few test crystals an s electron was worth about +3.6 mm/s of shift, and a p electron −0.4."]}, "run_times": {"this_property": ["r²SCAN single point with electric field gradients (12 atoms, 968 k-points): 11 s on 16 vCPUs (AMD EPYC).", "r²SCAN single point with electric field gradients (12 atoms, 432 k-points): 36 s on 4 vCPUs (Intel Xeon).", "r²SCAN single point (12 atoms, 432 k-points): 42 s on 4 vCPUs (Intel Xeon).", "Together these used 8.1 vCPU-minutes."]}}